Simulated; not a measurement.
{"step": "MoOCl3* + Zn* → MoOCl2* + ZnCl*", "covered_by": "Zn*, 16 in the cell, or 14.3 a nm²", "face": "Mo(110)", "about": "Part of a network of reactions for the thermal atomic layer deposition of Mo on itself. The slab was cut from the crystal at rev-vdW-DF2's lattice (a = 3.149 Å), and is 6.7 Å thick, with its lowest 50% of atoms held. In rev-vdW-DF2's tests of this slab with Cl, CO and an adatom, a finer k-mesh than the energies' moved an energy of adsorption by up to 0.03 eV (1.5%), a wider cell (where the site was the same) by 0.02 eV (0.8%), and more held layers by 0.02 eV (0.9%), where the percentages are of those energies' mean size. ", "method": "Plane-wave PAW DFT in our DFT code. rev-vdW-DF2 made the structures and vibrations, from starts that learned potentials proposed, and r²SCAN+rVV10, optB88-vdW and RPBE are single points on those structures. optB88-vdW is close kin to rev-vdW-DF2, so their agreement shows little. RPBE has no dispersion, so it binds large fragments too weakly, to the slab and to each other. A star marks what is adsorbed. Energies are electronic, with no zero-point energy unless they say so. PET-MAD ran with D3 dispersion. The slab is Mo64, with its lowest 32 atoms held, in a cell of 1.12 nm² by 25 Å, with a dipole correction. Its k-mesh is 2×2 shifted for structures and 3×3 for energies, which are extrapolated from a Gaussian smearing of 0.2 eV. Each energy had a search for lower electronic states. rev-vdW-DF2's also tested for a magnet, and the other methods have spin only where it found one. In a bond or a structure the slab's atoms are marked (s) and the layer's (l), and z is from the slab's highest atom under the layer alone. Atoms count as bonded within 1.22 times the sum of their covalent radii plus 0.1 Å, and hollows of different stacking aren't told apart. Wavenumbers are with the slab held still, so by the reduced mass the stretch of a bond to one of its atoms is too low, by up to about half where that atom is much the lighter. The layer is held still too, so the stretch of a heavy atom's bond to one of its light atoms can be several times too low. The layer serves as the surface. Its atoms stay near their places in the lowest arrangement found in which all touch the slab, and none of the slab's moves by over about 1.8 Å. Each energy is taken against that layer alone. Whatever the equation names is added to the whole layer. Whether such a layer would form, or last at a process's temperature, isn't tested here. Each reactant and product is at its lowest found, in a cell of its own with the whole layer.", "the_layer_alone_in_rev-vdW-DF2": {"copies_by_their_bonds": {"Zn to 4 Mo": 16}, "contacts_of_bonding_length_between_copies": {"Zn–Zn": 32}}, "search": "The learned potential PET-MAD began 18 scans and 40 guesses with the bonds half made, and refined the lowest. DFT tried 4 of its lowest paths, and a lower one may exist. Moves between sites are taken to be faster than the step.", "known_errors": ["Against 15 barriers of small molecules on Ru, Rh, Ir and NiAl, derived from measurements (three are those of functionals that match molecular beams, one of them RPBE), the mean absolute error was 0.41 eV (46% of the mean size) in rev-vdW-DF2, 0.50 (55%) in r²SCAN+rVV10, 0.35 (39%) in optB88-vdW and 0.16 (18%) in RPBE. On average rev-vdW-DF2 put the 7 from the gas 0.56 eV (77%) too low, the 5 splittings on the surface 0.29 eV (31%) too low and the 3 recombinations 0.28 eV (22%) too high. In rev-vdW-DF2, 29 differences between them of over 0.2 eV (0.87 on average) were 58% off, and 86% had the right sign. So rev-vdW-DF2 missed our pass mark (0.2 eV and 25%, with differences under 50% off and 85% right in sign). RPBE met it. Trends between faces are barely tested. No measured case had a halogen, a precursor or a large ligand, or was on Mo or a silicide.", "In all 26 whole reactions that were checked against tabulated enthalpies (of metal halides, carbonyls and RuO₄), all four methods put the way from the gaseous precursor to the film too far uphill, by a mean 1.6 to 1.9 eV a molecule (47% to 57% of the mean size). Their spread doesn't show this error, and how it's shared among the steps is unknown.", "That check is of clean faces. Among spectators only two values were checked, water's binding among O on Ru and CO's barrier to burning among O on Rh (with 0.44 of a layer, against the measured 0.5), and the mean absolute error was 0.18 eV (20% of the mean size) in rev-vdW-DF2, 0.33 (37%) in r²SCAN+rVV10, 0.18 (21%) in optB88-vdW and 0.27 (30%) in RPBE. These are too few for a pass.", "A lower arrangement may exist. A fragment that is no step's reactant has seldom had such a start.", "Of 161 random states and tops on covered faces, a search twice as long from another seed found one lower by over 0.1 eV for 29 (18%), by 1.12 eV at most, and only a higher one for 25. It found one for 1 of the 2 that had none.", "In 14 random cases with no spin in the narrower cells, VASP's r²SCAN+rVV10 gave the saddles' heights over their two ends within 0.008 eV of this program's on average (1.0% of their mean size), and 0.04 eV at worst."], "outcome": "The top is a saddle that was converged on DFT's forces, with a negative curvature along its mode. DFT relaxations from its two sides gave the structures before and after it. Those could stop at 0.05 eV/Å, so either may be a shelf and no true minimum.", "top_above_the_reactants_eV": {"covered": {"rev-vdW-DF2": -0.04, "r²SCAN+rVV10": -0.07, "optB88-vdW": -0.02, "RPBE": 0.1, "range": "0.17 eV, of values near zero (0.05 eV without RPBE)"}}, "rates": {"about": "By transition-state theory, at kT/h over the highest in free energy of the top and the two sides, with no tunnelling, diffusion or count of equivalent paths. Where two fragments meet, a constant is per site, and is to be multiplied by both coverages. The adsorbate's atoms vibrate harmonically on a rigid slab, with imaginary modes and those under 50 cm⁻¹ raised to that, which understates the entropy of what is loosely bound. They leave out the layer's own vibrations and the entropy of its arrangements. The products apart have no energy here, so no rise to them is counted.", "°C": [200, 300, 400], "forward": {"rev-vdW-DF2_zero_point_change_to_the_top_eV": -0.01, "rev-vdW-DF2_prefactor_over_the_top_at_300_°C_per_s": "3.0e+12", "log10_rate_constant_per_s": {"rev-vdW-DF2": [13.0, 13.0, 12.9], "r²SCAN+rVV10": [13.0, 13.1, 13.1], "optB88-vdW": [12.9, 12.8, 12.8], "RPBE": [11.5, 11.7, 11.8], "range": [1.5, 1.4, 1.3], "range_without_RPBE": [0.1, 0.3, 0.3]}}}, "in_rev-vdW-DF2": {"apart": {"MoOCl3*": "Mo to 1 Zn; Cl to 1 Zn (×3)", "Zn*": "Zn to 4 Zn"}, "along_the_path": {"before": {"eV_against_the_top_on_the_structures_mesh": -0.17, "parting_Mo1–Cl4_Å": 2.57, "forming_Cl4–Zn6_Å": 3.7, "bonded": "Mo to 3 Zn; Cl to 1 Zn (×3); Zn to 3 Zn"}, "top": {"eV_against_the_top_on_the_structures_mesh": 0.0, "parting_Mo1–Cl4_Å": 3.24, "forming_Cl4–Zn6_Å": 2.68, "bonded": "Mo to 3 Zn; Cl to 1 Zn (×3); Zn to 3 Zn"}, "after": {"eV_against_the_top_on_the_structures_mesh": -0.23, "parting_Mo1–Cl4_Å": 4.22, "forming_Cl4–Zn6_Å": 2.4, "bonded": "Mo to 3 Zn; Cl to 1 Zn (×3); Zn to 2 Zn"}}, "at_the_top": {"bonds_to_the_slab_Å": {"Mo1–Zn(l)": [2.71, 2.71, 2.97], "Cl2–Zn(l)": [2.54], "Cl3–Zn(l)": [2.58], "Cl4–Zn(l)": [2.44], "Zn6–Zn(l)": [2.42, 2.74, 2.78]}, "own_bonds_Å": {"Mo1–Cl2": 2.39, "Mo1–Cl3": 2.37, "Mo1–O5": 1.75, "Mo1–Zn6": 2.95, "Cl4–Zn6": 2.68, "O5–Zn6": 2.02}, "bader_charge_e": -0.88, "bader_charges_e": {"Mo1": 1.31, "Cl2": -0.56, "Cl3": -0.55, "Cl4": -0.6, "O5": -0.91, "Zn6": 0.43}, "work_function_eV": {"the_layer_alone": 4.59, "with_it": 4.93}, "moment_of_the_cell_μB": 0.25, "wavenumbers_cm-1": "91i 35 45 52 71 81 93 104 115 125 142 170 173 212 299 304 340 798", "structure_Å": "Mo1 0.00 0.00 4.44; Cl2 -0.98 -2.17 4.66; Cl3 2.16 -0.94 4.69; Cl4 -3.17 0.65 4.52; O5 -0.19 1.46 5.37; Zn6 -1.36 2.61 4.20; Zn(l) -0.63 -1.80 2.16; Zn(l) -1.28 0.77 2.18; Zn(l) 1.31 0.94 2.27; Zn(l) 2.17 -1.72 2.24; Zn(l) -4.10 0.74 2.27; Zn(l) 0.34 3.48 2.19; Zn(l) -2.37 3.51 2.19"}}, "notes": ["The equation's Zn* is a further atom on the whole layer, which is often bound more weakly than the layer's own, and its coverage isn't the layer's. Handing the same piece to the layer's own atoms is another step, the plain splitting.", "The clean face's top is no saddle.", "Where a top lies below the reactants or the products, the barrier is only the rise to the higher of those."], "doubts": ["Some of these results are doubtful; see the notes after them."], "notes_on_the_results": {"doubts": ["In rev-vdW-DF2 1 of 5 starts of MoOCl3* on the clean face didn't stay as they were. The lowest of those became MoOCl2* + Cl*, 0.23 eV below the given state, which may be short-lived.", "On PET-MAD 60 of 64 starts of MoOCl3* on the clean face broke up, so it may split as it lands. Its state is only the lowest that stayed whole."]}, "run_times": ["a search for a fragment's layers with the learned potential PET-MAD (89 atoms): 1,170 s on 16 vCPUs (AMD EPYC).", "anneals by molecular dynamics, and relaxations with a learned potential, and not DFT (80 atoms): 114 s on one shared H100.", "relaxations with a learned potential, and not DFT (80 atoms): 1 s on one shared H100.", "rev-vdW-DF2 relaxation of a slab in our DFT code (80 atoms): 41 s on 16 vCPUs (AMD EPYC).", "rev-vdW-DF2 single point on a slab in our DFT code, with a search for lower electronic states, 4 runs (80 to 86 atoms): 25 to 677 s each on 16 vCPUs (AMD EPYC, Intel Xeon).", "a search for a fragment's poses with the learned potential PET-MAD (85 atoms): 775 s on 16 vCPUs (Intel Xeon).", "a search for a step's saddles with the learned potential PET-MAD (86 atoms): 2,211 s on 16 vCPUs (AMD EPYC).", "rev-vdW-DF2 search for a saddle and its ends in our DFT code, with the learned potential PET-MAD choosing the steps (86 atoms): 4,538 s on 16 vCPUs (AMD EPYC).", "r²SCAN+rVV10 single point on a slab in our DFT code, with a search for lower electronic states, 2 runs (80 to 86 atoms): 216 to 810 s each on 16 vCPUs (AMD EPYC, Intel Xeon).", "optB88-vdW single point on a slab in our DFT code, with a search for lower electronic states, 2 runs (80 to 86 atoms): 76 to 609 s each on 16 vCPUs (AMD EPYC).", "RPBE single point on a slab in our DFT code, with a search for lower electronic states, 2 runs (80 to 86 atoms): 56 to 749 s each on 16 vCPUs (AMD EPYC, Intel Xeon).", "rev-vdW-DF2 force constants of an adsorbate by finite differences in our DFT code (86 atoms): 1,435 s on 16 vCPUs (AMD EPYC)."]}